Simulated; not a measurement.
{"material": "bilayer SnAs₂Te₄", "family": "van der Waals bilayers", "design": {"layer": "SnAs2Te4"}, "method": "The DFT code. r²SCAN+rVV10 with PAW at 500 eV (700 eV for the lattice) and 0.1 eV of Gaussian smearing, on two layers in about 14 Å or more of vacuum. The lattice and atoms are relaxed, and again with the layers pressed up to 1.2 Å closer, and the lower minimum is kept. Then one layer is moved in steps of 0.1 to 0.25 Å, and the planes of atoms are nudged. Band gaps are found on a k-mesh, where any spin–orbit shift is r²SCAN's, and any shift to HSE06 is interpolated from a mesh that may be coarser.", "check_against_measurements": {"summary": "Against the shear modes of few-layer graphene, hBN and 18 stacks of chalcogenides, measured by Raman scattering or pump and probe, the mean shear stiffness was 38% off in a change between two of them, and it met the check's bar only without Bi₂Te₃ (Zhao et al., 2014), which had been set aside beforehand. It was too low in every case, and by 26 to 62% in the tellurides, among them MnBi₂Te₄ (Bartram et al., 2022), the only magnet or ternary, and one crystal's softer direction was threefold off (Froehlicher et al., 2017). Against breathing modes the normal stiffness was too low in 17 of 20 crystals, and most of its error is from Bi₂Te₃ and MnBi₂Te₄, whose measurements others contradict. The gap was 0.15 Å wider on average than 26 bulk crystals' (Crystallography Open Database), or 0.08 Å without the four whose outermost atoms are pnictogens. The work of separation missed its bar, and at 0.19 J/m² off in a change did no better than predicting none.", "properties": {"shear stiffness": {"bar": "met", "least_change_taken_as_resolved": "40%"}, "normal stiffness": {"bar": "missed, with an error in a change of 76% on all 20 crystals, against a bar of 28%, and 104% for predicting no change", "least_change_taken_as_resolved": "80%"}, "gap between the layers": {"bar": "missed, with an error in a change of 0.33 Å, against a bar of 0.15, and 0.64 for predicting no change", "least_change_taken_as_resolved": "0.35 Å"}}, "failed": {"work of separation": "an error in a change of 0.19 J/m², against a bar of 0.10 and 0.19 for predicting no change"}}, "no_result": "The stack is not at a minimum: its energy falls as some of its planes move.", "run_times": ["r²SCAN+rVV10 relaxation of the lattice in the DFT code, 2 runs (14 atoms): 81 to 248 s each on 16 vCPUs (AMD EPYC, Intel Xeon).", "r²SCAN+rVV10 relaxation, 3 runs (7 to 14 atoms): 12 to 45 s each on 16 vCPUs (AMD EPYC, Intel Xeon).", "r²SCAN+rVV10 single points, 9 runs (14 atoms): 93 to 973 s each on 16 vCPUs (AMD EPYC, Intel Xeon)."]}